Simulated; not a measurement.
{"formula": "KMnF3", "space_group": "Pm-3m", "property": "the elastic constants, and the bulk, shear and Young's moduli", "method": {"name": "small strains, starting from the crystal as relaxed in r²SCAN", "program": "our DFT code", "run_in": "r²SCAN", "as_run": ["Our DFT code strained the relaxed crystal, in r²SCAN."], "in_general": "The cell is strained slightly along each independent direction, its atoms are relaxed, and the elastic constants are read from the stresses, in the ground state's own method and magnetic order. The moduli are Hill's means for a dense polycrystal at 0 K. They say how a perfect crystal gives at first, and nothing of when it yields or breaks. Our DFT code, VASP or ABINIT gives the forces and stresses, and our own scripts fit the constants to them. Outside our DFT code they also relax the atoms, and they correct VASP's stress for its cutoff."}, "notes": ["Our DFT code strained the relaxed crystal, in r²SCAN."], "structure": {"cell": {"a": 4.186}, "sites": [["K", "1a", 0, 0, 0], ["Mn", "1b", 0.5, 0.5, 0.5], ["F", "3c", 0, 0.5, 0.5]], "relaxed_in": "r²SCAN", "starting_structure": "a measured one from the Crystallography Open Database"}, "values": {"bulk_modulus_in_GPa": 70, "shear_modulus_in_GPa": 31, "Young's_modulus_in_GPa": 81}, "notes_on_the_results": {"notes": ["Elastic constants in GPa (atoms relaxed under strains of about 1%): C₁₁ = 126, C₁₂ = 41.6, C₄₄ = 25.1.", "A polycrystal, by Hill's mean: bulk modulus 69.7 GPa, shear modulus 30.9 GPa, Young's modulus 80.8 GPa, Poisson's ratio 0.31."]}, "run_times": {"this_calculation": ["Our DFT code, r²SCAN relaxation in a fixed cell for the elastic constants, 2 runs (10 atoms, 5×5×5 k-mesh, spin-polarised, 1 step): 5 to 8 s each on 16 vCPUs.", "Our DFT code, r²SCAN relaxation in a fixed cell for the elastic constants (10 atoms, 5×5×5 k-mesh, spin-polarised, 1 step): 6 s on 4 vCPUs (AMD EPYC).", "Together these used 3.9 vCPU-minutes."]}}